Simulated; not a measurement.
{"formula": "Ge3Sb2O9", "space_group": "P6_3/m", "property": "point defect", "of": {"defect": "interstitial H"}, "method": {"name": "r²SCAN+rVV10 supercell at one k-point, searched from several starting structures in PBEsol, corrected for its size, and set against HSE06's band edges", "program": "VASP 6.6.1, with our DFT code for the band edges and the permittivity, and pydefect 0.10.1 for the correction", "known_error": "Hydrogen's levels were 0.07 eV from measured ones on average in eight semiconductors, though in wide gaps it came out deep where a shallow state is also seen; formation energies were 0.5 eV off for Schottky and Frenkel pairs, nearly all in halides, and a like calculation of neutral oxygen vacancies was 0.8 eV off."}, "notes": ["Charges from +1 to −1 were calculated, in a supercell of 84 atoms whose images lie 9.5 Å apart. There, at one mean-value k-point, away from Γ, VASP relaxed twelve defect structures with PBEsol, and then, with r²SCAN+rVV10, the best at each charge that the defect held. A relaxation stops, often at its first step in the second functional, once it is predicted to gain under 4 meV more in the first or 8 meV in the second, and that gain is counted. One that runs out of steps may have up to 50 meV left. The size correction (after Kumagai and Oba) uses a static permittivity of 6.8 to 9.0 by axis.", "Only its likeliest places were calculated, so a lower one may have been missed. Only the nearest neighbours are listed, so longer bonds may be left out. HSE06 often makes so wide a gap too narrow, by a few tenths of an eV or, in the widest, by over 2 eV, so levels may lie further from one edge or both than is given, and one just inside the true gap may be missed. The edges' error also passes into the formation energies of charged states, and of those with a shallow or localised carrier.", "The remaining notes are on the crystal's structure and ground state.", "The gap in r²SCAN+rVV10 is typically 20 to 30% too narrow, by our tests."], "caution": "Some of these results are doubtful; see the notes after them.", "values": {"host_band_gap_eV": 4.47, "stable_charges": [1, -1], "transition_levels": [{"charges": "+1/-1", "above_valence_band_eV": 2.72, "below_conduction_band_eV": 1.76}], "formation_energy_with_fermi_level_at_valence_band_top_eV": {"+1": -1.29, "-1": 4.14}, "formation_energy_with_fermi_level_in_mid_gap_eV": 0.95, "growth_for_these_energies": {"favours_the_defect": "most", "chemical_potentials_from_elements_at_0_K_eV": {"H": -0.71}, "in_equilibrium_with": ["H₂ gas at 1000 K and 1 bar"]}}, "structure": {"cell": {"a": 7.061, "c": 9.54}, "sites": [["Ge", "6h", 0.0815, 0.29, 0.25], ["Sb", "4f", "1/3", "2/3", 0.5184], ["O", "6h", 0.2649, 0.1917, 0.25], ["O", "12i", 0.0976, 0.433, 0.0985]], "relaxed_in": "r²SCAN+rVV10", "starting_structure": "a measured one from the Crystallography Open Database"}, "ground_state": {"method": "r²SCAN+rVV10", "program": "our DFT code", "energy_above_hull_meV_per_atom": 54, "magnetic_order": "none"}, "notes_on_the_results": {"notes": ["Aligned by the mean electrostatic potential, HSE06's valence-band top lies 0.50 eV below r²SCAN+rVV10's, and its conduction-band bottom 0.37 eV above r²SCAN+rVV10's, whose gap is 3.60 eV with the supercell's settings. These values leave out spin–orbit coupling, which narrows the ground state's gap by 0.02 eV. Unless it is said below, a deep level stays put while those edges move, so its depth changes by that edge's shift.", "The level (+1/−1) takes more than one electron at once (negative U), and there the charge 0 lies 0.57 eV higher with its electron self-trapped (and its self-interaction taken out).", "At a charge of +1, it has 1 O at 1.02 Å. At a charge of −1, it has 1 Ge at 1.57 Å, and one O atom has moved 1.2 Å away from it.", "These further numbers aren't settled. The distortion that traps the electron costs 2.04 eV, so that its light would peak at 1.25 eV.", "With the Fermi level at the valence-band top, the formation energy is 2.00 eV at a charge of 0. By these runs that charge is never stable.", "H₂ is taken as no richer than at 1000 K and 1 bar, and all else is at 0 K. Steam and hydrogen's other gaseous compounds are counted only as solids at 0 K, so in a crystal that hydrogen reduces easily the true formation energy is higher. With the Fermi level less than 1.29 eV above the valence-band top, or less than 0.33 eV below the conduction-band bottom, its energy is below zero, so it would form until it had pushed the Fermi level back."]}, "run_times": {"this_property": ["Our DFT code, r²SCAN single point (28 atoms, 48 k-points): 13 s on 4 vCPUs (AMD EPYC).", "Our DFT code, r²SCAN single point (28 atoms, 108 k-points): 10 s on 16 vCPUs (AMD EPYC).", "Our DFT code, r²SCAN single point with band energies, 3 runs (28 atoms, 48 k-points): from 8 s (bands at 14 k-points) to 14 s (bands at 39 k-points) on 16 vCPUs (AMD EPYC), summing to 31 s.", "Our DFT code, HSE06 single point with band energies (28 atoms, 18 k-points, bands at 1 k-point): 85 s on 16 vCPUs (Intel Xeon).", "Our DFT code, r²SCAN single point with band energies (28 atoms, 48 k-points, bands at 4 k-points): 11 s on 4 vCPUs (AMD EPYC).", "Our DFT code, r²SCAN DFPT Γ-point phonons, permittivity and Born charges with their ground state (28 atoms, 48 k-points, further k-points of its own for the field's response): 7 s on one H100 GPU.", "pydefect, finite-size charge corrections, 16 runs: 2 to 6 s each on 4 vCPUs, summing to 41 s.", "Its runs, timed or not, include those on the perfect crystal, and any on an element, but not those behind its hull of competing phases."]}}